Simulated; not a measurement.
{"formula": "Cu3Al", "space_group": "Pmmm", "property": "plasma frequency and Fermi velocity", "method": {"name": "r²SCAN", "program": "The DFT code and BoltzTraP2 26.3.1", "known_error": "In our tests on 28 metals, its plasma frequencies missed the measured ones by 13% in the median and were mostly too high, most of all in the magnets Fe and FeSn, at 1.7 and 2.6 times the measured."}, "notes": ["BoltzTraP2 interpolated the bands from 665 irreducible k-points. The sums over the Fermi surface are at 300 K, without spin–orbit coupling. The plasma frequency is Drude's, unscreened. All electrons are taken to have one mean free path λ, which isn't calculated. Correlations that make electrons heavier are left out."], "structure": {"cell": {"a": 2.763, "b": 3.294, "c": 5.334}, "sites": [["Cu", "1a", 0, 0, 0], ["Cu", "2t", 0.5, 0.5, 0.2447], ["Al", "1c", 0, 0, 0.5]], "relaxed_in": "r²SCAN", "starting_structure": "a calculated one from the Alexandria database"}, "values": {"plasma_frequency_eV": 8.55, "rms_fermi_velocity_1e5_m_per_s": 11.2, "resistivity_times_mean_free_path_1e-16_ohm_m2": 7.7, "lowest_plasma_frequency_eV": 8.35, "highest_plasma_frequency_eV": 8.92, "resistivity_times_mean_free_path_along_best_axis_1e-16_ohm_m2": 7.26, "resistivity_times_mean_free_path_along_worst_axis_1e-16_ohm_m2": 7.99}, "ground_state": {"method": "r²SCAN", "program": "dft", "energy_above_hull_meV_per_atom": 52, "magnetic_order": "none"}, "notes_on_the_results": {"notes": ["The plasma frequency is 8.92 eV along b, 8.37 along c and 8.35 along a, with a root mean square of 8.55. On their own k-mesh, these sums have 0.27 states per eV and atom at the Fermi level.", "The resistivity times λ is 7.26 × 10⁻¹⁶ Ω m² along b, 7.88 along a and 7.99 along c, with a harmonic mean of 7.70.", "The remaining notes are on the crystal's structure and ground state.", "The crystal lies 52 meV per atom above another structure of this formula, one from the Materials Project in space group Pmmn."]}, "run_times": {"this_property": ["r²SCAN single point with band energies, 3 runs (4 atoms, 900 k-points): from 11 s (bands at 258 k-points) to 15 s (bands at 320 k-points) on 4 vCPUs (AMD EPYC), summing to 38 s.", "BoltzTraP2, band interpolation and Boltzmann transport, 2 runs (4 atoms, 4 bands): 11 s (665 irreducible k-points) and 12 s (258 irreducible k-points) on 4 vCPUs (Intel Xeon).", "Together these used 4.1 vCPU-minutes."]}}